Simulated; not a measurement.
{"formula": "Sr2Cr2O7", "space_group": "P-1", "property": "Bader charges", "method": {"name": "r²SCAN+U (U = 1 eV on Cr), with Bader's analysis of the density", "program": "our DFT code", "known_error": "In our tests on over 100 crystals, our DFT code's and VASP's mean charges of an element differed by 0.01 e in the median, and by about 0.3 e at most, in perchlorates, where our DFT code's match a calculation with all the electrons."}, "notes": ["Sites are numbered by element in the order of the structure's list, and are given only where an element's atoms differ by 0.05 e or more.", "A Bader charge is not an oxidation state: in a salt it's usually smaller, and in an alloy it also counts how the atoms share the space.", "Our own script averages the atoms' charges, and gives any maximum of the density on a bond between two like atoms of a non-metal or metalloid to those atoms.", "The remaining notes are on the crystal's structure and ground state.", "r²SCAN+U can choose the wrong magnetic order, or give one to a crystal that really has none."], "caution": "The crystal's structure or ground state is in some doubt; see the notes after the results.", "structure": {"cell": {"a": 7.035, "b": 7.061, "c": 12.889, "alpha": 81.27, "beta": 86.05, "gamma": 89.52}, "sites": [["Sr", "2i", 0.0764, 0.3531, 0.1581], ["Sr", "2i", 0.2256, 0.7539, 0.342], ["Sr", "2i", 0.3408, 0.2731, 0.858], ["Sr", "2i", 0.3625, 0.8818, 0.6376], ["Cr", "2i", 0.1497, 0.8209, 0.0828], ["Cr", "2i", 0.17, 0.2057, 0.4093], ["Cr", "2i", 0.233, 0.402, 0.6079], ["Cr", "2i", 0.4393, 0.7903, 0.8892], ["O", "2i", 0.0124, 0.3195, 0.9561], ["O", "2i", -0.0003, 0.8745, 0.656], ["O", "2i", 0.0636, 0.9781, 0.1547], ["O", "2i", 0.0783, 0.4195, 0.7137], ["O", "2i", 0.0861, 0.2851, 0.5298], ["O", "2i", 0.297, 0.6562, 0.829], ["O", "2i", 0.2979, 0.9275, 0.9713], ["O", "2i", 0.2963, 0.6116, 0.5409], ["O", "2i", 0.305, 0.3712, 0.3377], ["O", "2i", 0.2976, 0.6724, 0.1571], ["O", "2i", 0.3133, 0.015, 0.4474], ["O", "2i", 0.3836, 0.3155, 0.0475], ["O", "2i", 0.4048, 0.2545, 0.6544], ["O", "2i", 0.5221, 0.9681, 0.7945]], "relaxed_in": "r²SCAN+U (U = 1 eV on Cr)", "starting_structure": "a calculated one from the Materials Project"}, "values": {"mean_charges_e": {"Sr": 1.68, "Cr": 2.08, "O": -1.07}, "charges_of_unlike_sites_e": {"O1": -1.08, "O2": -1.05, "O3": -0.99, "O4": -1.12, "O5": -1.09, "O6": -1.12, "O7": -1.09, "O8": -1.03, "O9": -1.0, "O10": -1.11, "O11": -1.14, "O12": -1.04, "O13": -1.09, "O14": -1.09}, "mean_basin_volumes_Å3": {"Sr": 16.8, "Cr": 7.7, "O": 15.6}}, "ground_state": {"method": "r²SCAN+U", "program": "our DFT code", "energy_above_hull_meV_per_atom": 70, "magnetic_order": "ferromagnetic", "kind_of_order_is_decided_in_this_method": false}, "notes_on_the_results": {"notes": ["The remaining notes are on the crystal's structure and ground state.", "The magnetic order is undecided, since the lowest states are too close to rank with confidence.", "The gap depends on the order: in r²SCAN+U and on the same k-points, another state, with opposed spins and no net moment, has a gap that is 0.10 eV wider.", "In our tests on oxides of tetravalent or pentavalent Cr, so narrow a gap in r²SCAN with a U was typically a quarter of HSE06's. So it may be several times too narrow, though the only one that we could set against measurement was too wide."]}, "run_times": {"this_property": ["Our DFT code, r²SCAN+U single point with Bader charges (44 atoms, 96 k-points, spin-polarised): 5.0 min on 16 vCPUs (Intel Xeon)."]}}